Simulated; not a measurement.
{"formula": "YGaF6", "space_group": "Fm-3m", "property": "lattice thermal conductivity", "of": {"temperature_K": 300}, "method": {"name": "harmonic phonons by finite displacements in r²SCAN", "program": "Our DFT code for the forces and phonopy 4.13 for the interpolation, with our own scripts for the force constants and sums", "known_error": "In our tests of r²SCAN, 11 of 136 crystals with a measured structure had an imaginary mode, and in 7 crystals whose lowest mode was at 20i to 73i cm⁻¹, VASP's lay within 9 cm⁻¹ of it."}, "notes": ["The remaining notes are on the crystal's structure and ground state.", "The gap of a halide in r²SCAN is typically 25 to 35% too narrow, by our tests."], "caution": "Some of these results are doubtful; see the notes after them.", "structure": {"cell": {"a": 8.111}, "sites": [["Y", "4a", 0, 0, 0], ["Ga", "4b", 0.5, 0.5, 0.5], ["F", "24e", 0.2675, 0, 0]], "relaxed_in": "r²SCAN", "starting_structure": "a calculated one from the Alexandria database"}, "values": {"conductivity_W_per_m_K": null}, "ground_state": {"method": "r²SCAN", "program": "our DFT code", "energy_above_hull_meV_per_atom": 43, "magnetic_order": "none"}, "notes_on_the_results": {"notes": ["No conductivity was calculated, since the Boltzmann equation needs every phonon to be real.", "There are imaginary modes at 3 of the 8 wavevectors that were calculated. The lowest calculated mode is 31i cm⁻¹ at Γ. It has 100% of its kinetic energy on F. F moves furthest. So the crystal would distort at 0 K, unless zero-point motion prevents it. Heat can make such a structure stable, which harmonic phonons can't show."]}, "run_times": {"this_property": ["Our DFT code, r²SCAN single point, 32 runs: from 6 s (8 atoms, 4×4×4 k-mesh) to 40 s (32 atoms, 16 k-points) on 4 vCPUs (AMD EPYC), summing to 14 min.", "Our DFT code, r²SCAN DFPT permittivity and Born charges with their ground state (8 atoms, 4×4×4 k-mesh, further k-points of its own for the field's response): 11 s on 4 vCPUs (AMD EPYC).", "phonopy, phonon spectrum and thermal properties from given force constants (8 atoms): 2 s on 4 vCPUs (Intel Xeon).", "phonopy, phonon density of states from given force constants (8 atoms): 3 s on 4 vCPUs (Intel Xeon).", "Together these used 57 vCPU-minutes."]}}